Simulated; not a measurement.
{"property": "migration barrier of a dopant or an impurity", "host": "YOF", "host_structure": "rhombohedral", "guest": "Br", "defect": "interstitial Br", "charge": 1, "unpaired_electrons": 0, "choice_of_charge": "A rough first look in r²SCAN tried the charges +1 and −1. This one was taken as the lowest of those over part of the gap. It needn't be the stable one at a given Fermi level.", "definition": "The highest point of the lowest path that was found on which the guest can travel without end in at least one direction, counted from the defect's lowest form (a form is a relaxed local minimum), at a fixed charge and spin. As for diffusion in equilibrium, the path needn't pass through that form, though a guest that starts there has to get out of it first. The guest may take a host atom's site while that atom stays beside it (within 3.3 Å for the lowest form, unless the path has a lower one, and about 4.7 Å on the way, or 0.3 Å more in the larger cell). It leaves out the energy to form the defect, and any trapping at others.", "method": "Plane-wave PAW DFT in our DFT code, on the host's r²SCAN lattice, with the supercell fixed and all atoms free. Forms were relaxed from many starts and joined by climbing-image elastic bands, in r²SCAN at 420 eV, in 96 sites with one mean-value k-point. The search then went on from its low forms and hops in 288 sites with the Γ point. In all it took 215 relaxations and 149 bands in r²SCAN. r²SCAN's barrier is from single points on the deciding structures, at 520 eV with one mean-value k-point. HSE06's adds to each of those the change from r²SCAN to HSE06 in the 96-site cell, where both relaxed the forms and the bands. HSE06 had no search of its own. The barrier has no spin polarisation. Single points at 420 eV, with the searches' k-points, then tested the lowest form and the highest saddle against r²SCAN's triplet and, if that lay under 2.5 eV above, against a start with opposite spins. Warnings about magnetism can come from those. A charged cell has a uniform background, and no correction, which would nearly cancel in a barrier. There is no zero-point, thermal, spin–orbit or added dispersion term.", "known_errors": "Against measured barriers of interstitials, r²SCAN missed 13 in covalent semiconductors, mostly silicon, by 0.11 eV on average (at worst 0.75 too low); 5 of H, Li and He in TiO₂, SnO₂ and In₂O₃ by 0.42 eV on average (at worst 1.15 too low); and 10 loosely measured ones, most in nitrides, by 0.43 eV on average (at worst 1.15 too low). HSE06 did about as well. None was of a halogen or in HfO₂, ZrO₂ or Al₂O₃, and a measured barrier can include trapping or be along a harder direction. The search can miss a lower form or path. A second one, with other random starts and twice the effort, moved 3 of 97 barriers by over 0.1 eV. VASP, on the same structures, came within 0.02 eV of 18 r²SCAN barriers of closed-shell defects in hosts with a gap, on average, and 0.11 at worst.", "migration_barrier_eV": {"r2SCAN": 1.84, "HSE06": 1.97}, "r2SCAN_barrier_is_for_travel": "in all three dimensions, to within about 0.05 eV", "directions": {"about": "These are r²SCAN's as relaxed, and those by extent count from form A. Directions and planes are in the conventional cell, and stand for their equivalents, which together may span more dimensions than one path does. All but the lowest had a lighter search, and so are upper bounds.", "r2SCAN_barriers_by_extent_of_travel_eV": {"within the (0 0 1) plane": 1.84, "in all three dimensions": 1.85}, "if_it_never_rests_on_a_host_site": {"r2SCAN_barrier_eV": 1.81, "from_a_form_whose_r2SCAN_energy_is_eV": 0.03, "which_is": "Br between the sites. Nearest to the guest are 2 O at 2.05 to 2.06 Å."}}, "path": {"about": "Structures and energies here are r²SCAN's as relaxed, before the final single points, and energies count from form A. A letter stands for all of a form's copies by symmetry, and a hop may be taken either way. Up to five of the lowest forms are listed, with those on the path. Other atoms than those named may lie well off their sites.", "forms": {"A": {"r2SCAN_energy_eV": 0.0, "is": "Br 0.4 Å from a site of F, with a displaced F atom 2.9 Å from it. Nearest to the guest are 4 Y at 2.64 to 2.89 Å, 4 F at 2.69 to 2.95 Å, 3 O at 3.01 to 3.17 Å and at least 1 F at 3.26 Å."}, "B": {"r2SCAN_energy_eV": 0.03, "is": "Br between the sites. Nearest to the guest are 2 O at 2.05 to 2.06 Å."}, "C": {"r2SCAN_energy_eV": 0.51, "is": "Br between the sites, with a displaced O atom 1.9 Å from it, and a host atom on another element's site. Nearest to the guest are 1 O at 1.86 Å and 1 O at 2.29 Å."}, "D": {"r2SCAN_energy_eV": 0.51, "is": "Br 0.3 Å from a site of F, with a displaced O atom 2.6 Å from it, and a host atom on another element's site. Nearest to the guest are 4 Y at 2.59 to 2.87 Å, 1 O at 2.62 Å, 4 F at 2.73 to 2.88 Å and 2 O at 2.97 to 3.12 Å."}, "E": {"r2SCAN_energy_eV": 0.55, "is": "Br on a site of O, with a displaced O atom 3.0 Å from it. Nearest to the guest are 4 Y at 2.62 to 2.73 Å, 3 F at 2.77 to 2.85 Å and 4 O at 2.88 to 2.99 Å."}, "F": {"r2SCAN_energy_eV": 0.87, "is": "Br between the sites. Nearest to the guest are 2 O at 1.95 Å."}, "G": {"r2SCAN_energy_eV": 1.38, "is": "Br between the sites. Nearest to the guest are 2 O at 2.04 to 2.08 Å."}}, "hops": [{"hop": 1, "between": ["G", "F"], "largest_moves": "Br by 1.9 Å", "r2SCAN_energies_along_it_eV": [1.38, 1.62, 1.81, 1.81, 1.84, 1.66, 1.25, 1.08, 1.01, 0.92, 0.87], "is_the_highest": true}], "a_sequence_of_hops_that_repeats": [1, 1], "at_the_highest_saddle": "Nearest to the guest are 1 O at 1.83 Å.", "r2SCAN_top_of_the_lowest_path_found_that_passes_through_A_as_relaxed_eV": 3.45, "in_HSE06": "Its value is from another path than this one, which comes close in r²SCAN."}, "r2SCAN_as_relaxed_by_sites_in_the_supercell_eV": {"96": 1.86, "288": 1.84, "96, for the larger cell's form and saddle": 1.66}, "structures": {"about": "The cells are the host's r²SCAN ones. The atoms are those within 4.5 Å of the guest, in Å from it, as r²SCAN relaxed them. The saddle needn't lie beside the lowest form.", "space_group": "R-3m (166)", "conventional_cell_ang": [[3.796, 0.0, 0.0], [-1.898, 3.288, 0.0], [0.0, 0.0, 18.905]], "supercell_ang": [[15.185, 0.0, 0.0], [7.593, 13.151, 0.0], [0.0, 0.0, 18.905]], "lowest_form": ["Br 0.00 0.00 0.00", "Y -1.68 -1.77 1.00", "Y 0.56 2.31 1.21", "F 0.50 2.16 -1.53", "Y 0.50 -0.14 -2.66", "F -1.84 -1.58 -1.28", "Y 2.33 -1.31 1.12", "F -1.48 1.72 1.87", "F 2.29 -1.24 -1.38", "O 0.40 -2.48 1.65", "O 2.32 0.95 1.67", "O -1.56 -0.48 2.72", "F -3.24 -0.15 0.32", "O -1.46 0.86 -2.99", "F -1.39 3.20 -0.04", "O 0.36 -2.34 -3.00", "F 2.32 3.17 0.06", "O 2.36 0.94 -3.06", "F -1.52 -3.75 0.03", "O 0.47 2.14 3.44", "F -3.36 1.95 -1.30", "F 2.31 -3.46 0.02", "O -1.55 -1.73 3.45", "Y -3.38 -0.21 -2.44", "F 4.18 -0.18 0.04", "Y -1.45 3.11 -2.41", "Y -3.50 2.07 1.08", "O 2.31 -1.29 3.36"], "highest_saddle": ["Br 0.00 0.00 0.00", "O 0.93 1.55 0.32", "O -2.28 0.04 -1.06", "Y -2.30 0.21 1.18", "F 0.57 -0.99 2.36", "O -1.66 -1.93 0.61", "Y 0.49 1.54 -2.14", "O 2.26 0.26 -1.52", "Y 2.44 0.15 1.25", "F 0.02 -0.65 -2.89", "O 2.28 -1.93 0.48", "Y -1.76 -1.94 -1.82", "O 0.23 -2.95 -1.22", "Y 0.28 -3.01 1.08", "F -1.52 2.25 1.77", "Y 2.19 -1.93 -1.81", "Y 0.26 3.65 1.04", "O 0.25 3.58 -1.29", "F -1.72 0.20 3.41", "F -1.61 2.29 -2.80", "F 2.21 2.52 2.17", "O -3.89 1.46 0.55", "F 2.31 0.31 3.50", "O 4.09 1.32 0.49", "Y -3.72 1.37 -1.84"]}, "warnings_in_any_run_including_those_set_aside": {"cutoff_below_recommended": "The cutoff of 420 eV is below the recommended 500 eV.", "changed_orbitals": "An atom's p, d or f electrons moved to other orbitals or atoms between two SCF runs.", "neb_end_point": "The first end point is at least 0.088 eV higher than another geometry on the same side of the energy maximum, so the barrier from this end point is underestimated.", "lost_moment": "An atom or the cell lost its initial magnetic moment."}, "run_times": ["a first look at one charge, with several r²SCAN relaxations side by side, in our DFT code (97 atoms): 253 s on 16 vCPUs (AMD EPYC).", "a stretch of the search, which is many r²SCAN relaxations and elastic bands, in our DFT code, 6 runs (97 to 289 atoms): 4,034 to 7,179 s each on 16 vCPUs (AMD EPYC).", "r²SCAN single point, in our DFT code, 2 runs (97 atoms): 27 to 69 s each on 16 vCPUs (AMD EPYC).", "r²SCAN single point, at the higher cutoff and on the finer mesh, in our DFT code, 5 runs (289 atoms): 96 to 129 s each on 16 vCPUs (AMD EPYC).", "relaxations in r²SCAN and then in HSE06, in our DFT code, 2 runs (97 atoms): 102 to 132 s each on 16 vCPUs (AMD EPYC).", "elastic bands in r²SCAN and then in HSE06, with their ends' relaxations, in our DFT code, 3 runs (97 atoms): 543 to 809 s each on 16 vCPUs (AMD EPYC).", "HSE06 single point, in our DFT code (97 atoms): 59 s on 16 vCPUs (AMD EPYC).", "r²SCAN single points that test a closed shell against spin-polarised states, in our DFT code (289 atoms): 352 s on 16 vCPUs (AMD EPYC).", "r²SCAN and HSE06 single points that test a closed shell against spin-polarised states, in our DFT code, 2 runs (97 atoms): 172 to 247 s each on 16 vCPUs (AMD EPYC)."]}